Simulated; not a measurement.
{"property": "how strain changes a hop's barrier", "host": "fcc Cu", "formula": "Cu", "defect": "Ge on a site of Cu paired with a vacancy of Cu", "symbol": "Ge_Cu–v_Cu", "method": "Plane-wave PAW DFT, in a supercell of 108 sites with 4×4×4 k-points, Methfessel–Paxton smearing of 0.2 eV and the defect's own symmetry, at 0 K and without vibrations, dispersion or spin–orbit coupling. The starts are the lowest form and the highest saddle of the lowest path for long-range travel that a search with elastic bands had found in r²SCAN, without strain and with an older build. That path keeps the vacancy within 3.6 Å of the guest. PBEsol relaxed the atoms to 0.005 eV/Å without strain, and to 0.01 at each strain of the series. The saddle, to twice those forces, came from a minimum-mode search on 2×2×2 k-points that tested its curvature and order once but not its ends, and was mostly followed by relaxations across that mode and our own Newton steps along it. r²SCAN and RPBE each moved the atoms again, without strain. Each method has its own lattice and elastic constants, and its cutoff's middle is 390 eV in PBEsol, 450 eV in r²SCAN and 390 eV in RPBE. Each relaxed cell was searched for lower electronic states of that symmetry. A strained one starts from the unstrained structure and magnetic order, so another form may come lower under strain. Dipoles come from the stress less the perfect supercell's, averaged over the defect's own symmetry.", "known_error": "This kind missed its check against measurements. The main methods missed five measured migration volumes, all small and four of them in metals, by 93% of their mean size on average, and one in its sign. PBEsol came within 15% on average of ten activation volumes of diffusion in Cu, Ag, Au and Al, but those are mostly the vacancy's formation. Five interstitials' anisotropies at rest in bcc metals came within 4% on average, though four were measured only as one range. No compound or saddle's anisotropy was checked. The k-mesh suits the barrier and the migration volume, in which its error mostly cancels, but is coarse for each state's own relaxation volume and dipole. ", "definitions": "Strain and stress are positive in tension. The conventional cell's a lies along x and its b in the plane of x and y, and tensors are listed as xx, yy, zz, yz, xz and xy. The elastic dipole is minus the formation energy's slope in the strain, with the atoms' chemical potentials fixed. The relaxation volume is that energy's slope in the pressure, where 1 Å³ is 6.24 meV/GPa. It's the crystal's change of volume at a fixed number of sites. An atom's listed neighbours are only its nearest, and may leave out bonds that are over about a tenth longer. So these volumes and the series leave out the new site that a vacancy's atom may take elsewhere, which its formation volume and enthalpy would include. The barrier is the saddle's energy over the lowest form's, which needn't lie beside it, and leaves out the defect's formation. The migration dipole is the saddle's less the mean over the lowest form's orientations, and a positive migration volume means that pressure raises the barrier. Under biaxial strain the crystal is a film on the named plane with a free face, and under uniaxial stress a bar along the named direction with free sides, both by linear elasticity. Slopes are for the printed orientation under each equivalent plane or direction. The series takes at each sign the one that lowers the energy most, as if the defect could turn, and does so for the form and the saddle separately, so it gives the easiest copy of this hop, which needn't be enough for long-range travel. The barrier's slopes hold only while a strain splits the lowest form's orientations by less than kT.", "notes": ["Another form lay within 0.15 eV of the lowest, and could fall below it under strain."], "host_crystal": {"space_group": "Fm-3m", "a_b_c_Å": {"PBEsol": [3.563, 3.563, 3.563], "r²SCAN": [3.576, 3.576, 3.576], "RPBE": [3.673, 3.673, 3.673]}, "volume_per_atom_Å3": {"PBEsol": 11.31, "r²SCAN": 11.43, "RPBE": 12.39}, "bulk_modulus_GPa": {"PBEsol": 168, "r²SCAN": 163, "RPBE": 124}, "elastic_constants_in_PBEsol_GPa": {"C11": 210, "C12": 148, "C44": 93}}, "lowest_form": {"structure_in_PBEsol": {"point_group_within_0.04_Å": "mm2", "in_words": "One Ge has 11 Cu at 2.49 to 2.60 Å, and lies on a site of Cu, which in the perfect crystal has 12 neighbours at a mean 2.52 Å. A site of Cu, which in the perfect crystal has 12 neighbours at a mean 2.52 Å, is empty, with 1 Ge at 2.43 Å and 11 Cu at 2.49 to 2.50 Å from its middle.", "nearest_atoms_Å": ["Ge -0.86 -0.86 0.00", "Cu 0.88 -0.90 1.78", "Cu -0.90 0.88 1.78", "Cu 0.88 -0.90 -1.78", "Cu 2.62 2.62 0.00", "Cu -0.90 0.88 -1.78", "Cu -0.90 2.64 0.00", "Cu 0.87 2.63 1.76", "Cu 2.64 -0.90 0.00", "Cu 2.63 0.87 1.76", "Cu 0.87 2.63 -1.76", "Cu 2.63 0.87 -1.76", "Cu -2.71 0.88 0.00", "Cu 0.88 -2.71 0.00", "Cu -2.71 -0.92 1.79", "Cu -0.92 -2.71 1.79", "Cu -2.71 -0.92 -1.79", "Cu -0.92 -2.71 -1.79", "Cu -2.70 -2.70 0.00"]}, "Bader_charges_and_volumes_in_PBEsol": "Ge +0.10 e and 14.4 Å³", "elastic_dipole_eV": {"PBEsol": [-1.1, -1.1, -1.1, 0.0, 0.0, 0.0], "r²SCAN": [-0.9, -0.9, -1.0, 0.0, 0.0, 0.0], "RPBE": [-0.7, -0.7, -0.7, 0.0, 0.0, 0.1]}, "relaxation_volume_Å3": {"PBEsol": -1.0, "r²SCAN": -0.9, "RPBE": -0.9}}, "saddle": {"structure_in_PBEsol": {"point_group_within_0.04_Å": "m", "in_words": "One Ge has 10 Cu at 2.33 to 2.57 Å, and lies on a site of Cu, which in the perfect crystal has 12 neighbours at a mean 2.52 Å. One Cu lies between the sites, with 3 Cu at 2.32 to 2.35 Å and 1 Ge at 2.33 Å. A site of Cu, which in the perfect crystal has 12 neighbours at a mean 2.52 Å, is empty, with 10 Cu at 2.42 to 2.66 Å and 1 Ge at 2.63 Å from its middle. A second has the same distances.", "nearest_atoms_Å": ["Ge -0.69 -1.44 -0.69", "Cu 0.24 0.49 0.24", "Cu 1.15 2.42 1.15", "Cu -0.69 2.42 -0.69", "Cu 1.16 -1.46 1.16", "Cu 1.07 0.48 2.80", "Cu 2.80 0.48 1.07", "Cu -2.38 0.50 -0.62", "Cu -0.62 0.50 -2.38", "Cu -2.42 0.48 2.86", "Cu -2.49 -3.12 -0.67", "Cu 2.86 0.48 -2.42", "Cu -0.67 -3.12 -2.49", "Cu -2.41 2.25 1.11", "Cu -0.66 2.25 2.86", "Cu 2.86 2.25 -0.66", "Cu 1.11 2.25 -2.41", "Cu -0.66 -1.30 2.88", "Cu 2.88 -1.30 -0.66", "Cu 1.15 -3.14 -0.68"]}, "Bader_charges_and_volumes_in_PBEsol": "Ge +0.08 e and 13.6 Å³; Cu +0.06 e and 13.3 Å³"}, "hop": {"largest_moves_between_its_ends": "Cu by (1.8, 0.0, -1.8) Å", "barrier_eV": {"PBEsol": 0.82, "r²SCAN": 0.8, "RPBE": 0.69}, "migration_dipole_eV": {"PBEsol": [-0.1, 5.7, -0.1, -0.1, 0.5, -0.1], "r²SCAN": [0.1, 5.7, 0.1, 0.0, 0.3, 0.0], "RPBE": [0.0, 5.0, 0.0, -0.1, 0.3, -0.1]}, "migration_volume_Å3": {"PBEsol": 1.8, "r²SCAN": 2.0, "RPBE": 2.1}, "slopes_of_the_barrier": {"meV_per_%_of_biaxial_strain": {"(1 1 1)": {"PBEsol": -20, "r²SCAN": -23, "RPBE": -19}, "(1 -1 -1), (1 1 -1)": {"PBEsol": -29, "r²SCAN": -29, "RPBE": -25}, "(1 -1 1)": {"PBEsol": -16, "r²SCAN": -21, "RPBE": -16}}, "meV_per_%_of_strain_under_uniaxial_stress": {"[1 0 0], [0 0 1]": {"PBEsol": 24, "r²SCAN": 23, "RPBE": 20}, "[0 1 0]": {"PBEsol": -58, "r²SCAN": -56, "RPBE": -50}}}, "classical_rates_with_an_assumed_prefactor_of_1e13_per_s": {"at_400_°C": {"log10_of_hops_per_s": {"PBEsol": 6.8, "r²SCAN": 7.0, "RPBE": 7.9}, "factor_at_1_GPa_of_pressure": {"PBEsol": 0.83, "r²SCAN": 0.81, "RPBE": 0.8}, "range_of_the_methods_in_decades": 1.0}}}, "agreement_of_the_methods": "Each of the defect's volumes and slopes has 3 methods. Of the 8 that aren't close to zero, they agree on every sign, and their range is a median 15% of the largest size.", "series_in_PBEsol": {"hydrostatic_pressure": {"volume_change_%": [-1.5, 0.0, 1.5], "pressure_GPa": [2.62, 0.0, -2.42], "lowest_form": {"mean_distance_from_Ge_to_its_11_nearest_Cu_Å": [2.527, 2.541, 2.554], "mean_distance_from_an_empty_site_of_Cu_to_its_neighbours_Å": [2.479, 2.495, 2.511]}, "saddle": {"mean_distance_from_Ge_to_its_10_nearest_Cu_Å": [2.485, 2.498, 2.511], "mean_distance_from_an_empty_site_of_Cu_to_its_neighbours_less_any_that_has_left_its_site_Å": [2.524, 2.538, 2.552]}, "barrier_eV": [0.853, 0.825, 0.797]}, "biaxial_strain_on_(1 1 1)_unless_another_is_named": {"strain_%": [-2.0, -1.0, 0.0, 1.0, 2.0], "stress_GPa": [-7.39, -3.45, 0.0, 3.0, 5.59], "volume_change_per_unit_strain": 1.28, "lowest_form": {"mean_distance_from_Ge_to_its_11_nearest_Cu_Å": [2.515, 2.528, 2.541, 2.554, 2.567], "mean_distance_from_an_empty_site_of_Cu_to_its_neighbours_Å": [2.468, 2.481, 2.495, 2.508, 2.522]}, "saddle": {"plane": ["(1 -1 1)", "(1 -1 1)", null, "(1 -1 -1)", "(1 -1 -1)"], "mean_distance_from_Ge_to_its_10_nearest_Cu_Å": [2.474, 2.486, 2.498, 2.508, 2.518], "mean_distance_from_an_empty_site_of_Cu_to_its_neighbours_less_any_that_has_left_its_site_Å": [2.516, 2.527, 2.538, 2.552, 2.567]}, "barrier_eV": [0.852, 0.84, 0.825, 0.792, 0.752]}, "uniaxial_stress_along_[1 0 0]_unless_another_is_named": {"strain_%": [-1.0, 0.0, 1.0], "stress_GPa": [-0.84, 0.0, 0.92], "volume_change_per_unit_strain": 0.17, "lowest_form": {"direction": ["[1 0 0]", null, "[0 0 1]"], "mean_distance_from_Ge_to_its_11_nearest_Cu_Å": [2.54, 2.541, 2.545], "mean_distance_from_an_empty_site_of_Cu_to_its_neighbours_Å": [2.493, 2.495, 2.497]}, "saddle": {"direction": ["[1 0 0]", null, "[0 1 0]"], "mean_distance_from_Ge_to_its_10_nearest_Cu_Å": [2.497, 2.498, 2.5], "mean_distance_from_an_empty_site_of_Cu_to_its_neighbours_less_any_that_has_left_its_site_Å": [2.536, 2.538, 2.54]}, "barrier_eV": [0.799, 0.825, 0.767]}}, "run_times": ["PBEsol relaxation and search for lower states of the perfect supercell, in the DFT code (108 atoms): 77 s on 16 vCPUs (AMD EPYC).", "PBEsol relaxation and search for lower states, in the DFT code (107 atoms): 266 s on 16 vCPUs (AMD EPYC).", "PBEsol relaxations and searches for lower states under strain of the perfect supercell, in the DFT code, 7 runs (108 atoms): 120 to 410 s each on 16 vCPUs (AMD EPYC).", "PBEsol relaxations and searches for lower states under strain, in the DFT code, 3 runs (107 atoms): 641 to 1,368 s each on 16 vCPUs (AMD EPYC).", "PBEsol saddle search, in the DFT code (107 atoms): 402 s on 16 vCPUs (AMD EPYC).", "PBEsol saddle search and search for lower states, in the DFT code (107 atoms): 364 s on 16 vCPUs (AMD EPYC).", "PBEsol saddle searches and searches for lower states under strain, in the DFT code (107 atoms): 719 s on 16 vCPUs (AMD EPYC).", "PBEsol saddle searches and searches for lower states under strain, in the DFT code, in which at least one calculation stopped for want of memory, 2 runs (107 atoms): 304 to 1,150 s each on 16 vCPUs (AMD EPYC).", "PBEsol saddle searches and searches for lower states under strain, in the DFT code, 2 runs (107 atoms): 550 to 1,269 s each on 32 vCPUs (AMD EPYC).", "r²SCAN relaxation and search for lower states of the perfect supercell, in the DFT code (108 atoms): 148 s on 16 vCPUs (AMD EPYC).", "r²SCAN relaxation and search for lower states, in the DFT code (107 atoms): 710 s on 16 vCPUs (AMD EPYC).", "r²SCAN saddle search and search for lower states, in the DFT code (107 atoms): 683 s on 16 vCPUs (AMD EPYC).", "RPBE relaxation and search for lower states of the perfect supercell, in the DFT code (108 atoms): 75 s on 16 vCPUs (AMD EPYC).", "RPBE relaxation and search for lower states, in the DFT code (107 atoms): 271 s on 16 vCPUs (AMD EPYC).", "RPBE saddle search and search for lower states, in the DFT code, in which at least one calculation stopped for want of memory (107 atoms): 493 s on 16 vCPUs (AMD EPYC).", "RPBE saddle search and search for lower states, in the DFT code (107 atoms): 213 s on 32 vCPUs (AMD EPYC)."]}